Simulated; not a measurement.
{"formula": "ZrTi2Ni2Pd2As4", "space_group": "Pm", "property": "electric field gradients and quadrupole couplings", "method": {"name": "r²SCAN", "program": "our DFT code", "known_error": "In our tests on 74 crystals, 83 quadrupole couplings of various elements lay typically 10% from the measured ones, and within 25% four times in five, though small ones can be far off."}, "notes": ["The gradients are for atoms at rest. Vzz is the tensor's principal value of largest size. A coupling is the size of eQVzz/h, for the isotope's tabulated quadrupole moment Q (Stone, IAEA, INDC(NDS)-0833, 2021). A site's number counts its element's sites in the structure's order."], "caution": "Some of these results are doubtful; see the notes after them.", "values": {"sites": {"Zr": {"Vzz_1e21_V_per_m2": -2.24, "asymmetry": 0.1, "isotope": "91Zr", "quadrupole_coupling_size_MHz": 9.55, "highest_NQR_line_MHz": 2.86}, "Ti1": {"Vzz_1e21_V_per_m2": -1.2, "asymmetry": 0.33, "isotope": "49Ti", "quadrupole_coupling_size_MHz": 7.17, "highest_NQR_line_MHz": 1.52}, "Ti2": {"Vzz_1e21_V_per_m2": 2.8, "asymmetry": 0.78, "isotope": "49Ti", "quadrupole_coupling_size_MHz": 16.7, "highest_NQR_line_MHz": 3.35}, "Ni1": {"Vzz_1e21_V_per_m2": 0.93, "asymmetry": 0.41, "isotope": "61Ni", "quadrupole_coupling_size_MHz": 3.64, "highest_NQR_line_MHz": 1.87}, "Ni2": {"Vzz_1e21_V_per_m2": 3.57, "asymmetry": 0.18, "isotope": "61Ni", "quadrupole_coupling_size_MHz": 14.0, "highest_NQR_line_MHz": 7.03}, "Pd1": {"Vzz_1e21_V_per_m2": null}, "Pd2": {"Vzz_1e21_V_per_m2": null}, "As1": {"Vzz_1e21_V_per_m2": 3.16, "asymmetry": 0.68, "Vzz_axis": "towards a neighbouring Pd", "isotope": "75As", "quadrupole_coupling_size_MHz": 23.8, "highest_NQR_line_MHz": 12.8}, "As2": {"Vzz_1e21_V_per_m2": 11.3, "asymmetry": 0.97, "Vzz_axis": "at 56° to its shortest bond (to Ni)", "isotope": "75As", "quadrupole_coupling_size_MHz": 85.3, "highest_NQR_line_MHz": 48.9}, "As3": {"Vzz_1e21_V_per_m2": 10.8, "asymmetry": 0.06, "Vzz_axis": "at 14° to its shortest bond (to Ni)", "isotope": "75As", "quadrupole_coupling_size_MHz": 81.1, "highest_NQR_line_MHz": 40.6}, "As4": {"Vzz_1e21_V_per_m2": 6.69, "asymmetry": 0.16, "Vzz_axis": "towards a neighbouring Ni", "isotope": "75As", "quadrupole_coupling_size_MHz": 50.3, "highest_NQR_line_MHz": 25.2}}}, "structure": {"cell": {"a": 6.393, "b": 3.749, "c": 7.441, "beta": 91.83}, "sites": [["Zr", "1a", 0, 0, 0], ["Ti", "1a", 0.5002, 0, 0.1235], ["Ti", "1b", 0.9282, 0.5, 0.6241], ["Ni", "1b", 0.3156, 0.5, 0.8728], ["Ni", "1b", 0.8309, 0.5, 0.255], ["Pd", "1a", 0.0988, 0, 0.3784], ["Pd", "1a", 0.6101, 0, 0.7338], ["As", "1a", 0.2159, 0, 0.6952], ["As", "1a", 0.7002, 0, 0.4168], ["As", "1b", 0.2364, 0.5, 0.1886], ["As", "1b", 0.6982, 0.5, 0.9472]], "relaxed_in": "r²SCAN", "starting_structure": "a calculated one from the Open Quantum Materials Database"}, "ground_state": {"method": "r²SCAN", "program": "our DFT code", "energy_above_hull_meV_per_atom": 40, "magnetic_order": "none"}, "notes_on_the_results": {"notes": ["In 10²¹ V/m², Vzz comes out as −4.39 (asymmetry 0.16) at Pd1 and −4.26 (asymmetry 0.69) at Pd2. That isn't given as a value, since it's what is left of large parts that cancel, on which our codes have disagreed.", "By Löwdin's projections, As2's p orbital along the axis of Vzz holds 1.19 electrons, and the two across it 1.32 each on average; As3's p orbital along the axis of Vzz holds 1.24 electrons, and the two across it 1.32 each on average; As4's p orbital along the axis of Vzz holds 1.30 electrons, and the two across it 1.32 each on average. These counts move charge from anions to cations, so they compare only between sites with like neighbours, and to about 0.03 electron. In our tests an imbalance of under 0.2 electron followed the gradient poorly.", "The gradient at Ni1 and Ni2 is less sure than the known error says. In our repeats of gradients over 0.3 × 10²¹ V/m² that passed our other checks, our DFT code's and VASP's sizes differed by over a quarter at 17 of 48 sites of Ni and 12 of 44 of Ir, against 4% of all others.", "At Zr, Ti1, Ti2, Ni1 and Ni2, a coarser mesh of k-points may change the gradient by up to a quarter, or by 0.04 × 10²¹ V/m² where it is small.", "Where the asymmetry is near 1, Vzz's sign and axis say little."]}, "run_times": {"this_property": ["Our DFT code, r²SCAN single point with electric field gradients, 2 runs (11 atoms): 38 s (480 k-points) and 81 s (1,008 k-points) on 16 vCPUs (Intel Xeon).", "Our DFT code, r²SCAN single point (11 atoms, 480 k-points): 44 s on 16 vCPUs (Intel Xeon).", "Together these used 43 vCPU-minutes."]}}